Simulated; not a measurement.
{"formula": "CaGa2MoO6", "space_group": "C2/c", "property": "relaxed structure and formation energy", "method": {"name": "r²SCAN+U (U = 2.7 eV on Mo)", "program": "our DFT code", "known_error": "On oxides and halides with a U in our tests, it missed measured formation enthalpies by 0.03 eV per atom and volumes by 1% on average. Its competing phases and elements may have used any of our builds. Put on one zero, their energies agreed within 0.13 meV per atom in nine of ten, but about one magnetic run in fifty ended in another state."}, "notes": ["A learned potential took the relaxation's first steps, and DFT finished it. No distortion of lower symmetry was looked for, except any that an order of spins or orbitals brings, so the crystal may be unstable against one.", "The hull is built from a list of measured and predicted phases of these elements, in the same method. Most of those were relaxed by a learned potential and then loosely by DFT, which in a few left the potential's cell as it was.", "The energies of the metals with a U, and of O₂, F₂ and Cl₂, each have a shift that is fitted to measured formation enthalpies.", "A label such as O1 counts that element's sites, in the structure's order.", "Our list of phases has no other structure of this formula, so none was compared.", "In r²SCAN+U, our DFT code puts Mo₂O₃, of which our lists have no measured sample, 0.2 eV per Mo below a mixture of Mo and MoO₂, with the metal at its fitted energy. VASP, whose U acts on other orbitals, puts it 0.1 eV above. So the energy of a reaction in which trivalent Mo changes its valence is unsure by a few tenths of an eV per Mo, which can bear on the energy above the hull. The U also works against Mo–Mo bonds, and removes the pairs of MoO₂'s measured structure.", "The gap in r²SCAN+U may be too narrow, but a U on Mo or W can also open a gap in a crystal that is really a metal.", "r²SCAN+U can choose the wrong magnetic order, or give one to a crystal that really has none."], "caution": "Some of these results are doubtful; see the notes after them.", "values": {"formation_energy_eV_per_atom": -2.352, "energy_above_hull_meV_per_atom": 57, "band_gap_eV": 1.59, "gap_is_direct": false, "least_direct_gap_eV": 1.61, "density_g_per_cm3": 4.99, "volume_Å3_per_atom": 12.36, "magnetic_order": "antiferromagnetic", "kind_of_order_is_decided_in_this_method": true, "net_moment_μB_per_formula_unit": 0.0, "dimensions_of_bonding": 3, "is_polar": false, "nearest_neighbours_Å": {"Ga–O": 1.82, "Mo–O": 1.97, "Ca–O": 2.27}, "neighbours": {"Ca": "6 O (2 at 2.27, 2 at 2.29 and 2 at 2.37 Å) [CaO₆ octahedron, angles 71 to 106°]", "Ga": "4 O at 1.82 to 1.89 Å [GaO₄ tetrahedron, angles 104 to 119°]", "Mo": "6 O (2 at 1.97, 2 at 2.09 and 2 at 2.13 Å) [MoO₆ octahedron, angles 82 to 97°]", "O1": "1 Ga at 1.82 Å, 1 Mo at 1.97 Å (Ga–O–Mo 133°) and 1 Ca at 2.27 Å", "O2": "1 Ga at 1.84 Å, 1 Mo at 2.09 Å and 2 Ca at 2.29 and 2.37 Å", "O3": "2 Ga at 1.88 and 1.89 Å (118° apart) and 1 Mo at 2.13 Å"}, "shortest_distances_of_other_pairs_Å": {"Ca–Ca": 3.2, "Ga–Ga": 3.22, "Ca–Mo": 3.25, "Ga–Mo": 3.47, "Ca–Ga": 3.52}, "lowest_mixture_of_other_formulas": [{"formula": "CaGa4O7", "space_group": "C2/c", "share_of_atoms": 0.4, "formation_energy_eV_per_atom": -2.392, "structure_is_from": "the Materials Project"}, {"formula": "CaMo2O4", "space_group": "Pnma", "share_of_atoms": 0.233, "formation_energy_eV_per_atom": -2.387, "structure_is_from": "the Materials Project"}, {"formula": "CaMoO4", "space_group": "I4_1/a", "share_of_atoms": 0.2, "formation_energy_eV_per_atom": -2.662, "structure_is_from": "the Materials Project"}, {"formula": "Ga2O3", "space_group": "C2/m", "share_of_atoms": 0.167, "formation_energy_eV_per_atom": -2.176, "structure_is_from": "the Materials Project"}], "energy_above_that_mixture_meV_per_atom": 57}, "structure": {"cell": {"a": 9.644, "b": 9.565, "c": 5.421, "beta": 98.72}, "sites": [["Ca", "4e", 0, 0.0893, 0.25], ["Ga", "8f", 0.187, 0.4089, 0.2988], ["Mo", "4e", 0, 0.7227, 0.25], ["O", "8f", 0.1054, 0.2729, 0.0902], ["O", "8f", 0.1214, 0.1125, 0.646], ["O", "8f", 0.139, 0.4242, 0.6224]], "relaxed_in": "r²SCAN+U (U = 2.7 eV on Mo)", "before_relaxation": {"source": "a calculated one from the Alexandria database", "space_group": "C2/c", "cell": {"a": 9.775, "b": 9.697, "c": 5.49, "beta": 98.77}, "sites": [["Ca", "4e", 0, 0.0899, 0.25], ["Ga", "8f", 0.1878, 0.4086, 0.2982], ["Mo", "4e", 0, 0.7221, 0.25], ["O", "8f", 0.1058, 0.2724, 0.0919], ["O", "8f", 0.1208, 0.1116, 0.6455], ["O", "8f", 0.1392, 0.4243, 0.6221]]}}, "notes_on_the_results": {"notes": ["Through its 6 O, Ca shares edges with 2 Ca and 3 Mo, and corners with 6 Ga. Through its 4 O, Ga shares corners with 3 Ca, 2 Ga (Ga–O–Ga 118°) and 4 Mo. Through its 6 O, Mo shares edges with 3 Ca, and corners with 8 Ga.", "The formation energy is relative to fcc Ca, α-Ga, Mo's fitted energy and O₂'s fitted energy.", "Occupations of the d shells' natural orbitals, out of 1 for each spin, with U = 2.7 eV on Mo: Mo, majority 0.99, 0.98, 0.36, 0.32, 0.29 and minority 0.33, 0.29, 0.21, 0.15, 0.12.", "The electrons with a U may settle in several states, and this is the lowest that a search found in this cell.", "The band gap is indirect, from the zone-boundary point k = (0, 1, 0) to Γ. The least direct gap lies at the zone-boundary point k = (0, 1, 0). Here k is in the reciprocal axes of the conventional cell."]}, "run_times": {"relaxation_and_ground_state": ["The learned potential PET-MAD, first guess at the structure, which DFT may not use (20 atoms): 17 s on 4 vCPUs (AMD EPYC).", "Our DFT code, r²SCAN+U single point, 11 runs (20 atoms): from 8 s (40 k-points, light settings) to 19 s (40 k-points, spin-polarised, light settings) on 4 vCPUs (AMD EPYC), summing to 2.7 min.", "Our DFT code, r²SCAN+U single point, 11 runs: from 14 s (20 atoms, 196 k-points) to 35 s (20 atoms, 160 k-points, spin-polarised) on 16 vCPUs (AMD EPYC), summing to 3.5 min.", "Our DFT code, r²SCAN+U search for the lowest filling of the orbitals, 2 runs (20 atoms, 12 k-points, spin-polarised, light settings): 13 s to 3.2 min each on 4 vCPUs (AMD EPYC).", "Our DFT code, r²SCAN+U relaxation, 2 runs (20 atoms, 40 k-points): 12 s (8 steps) and 21 s (spin-polarised, 7 steps) on 16 vCPUs (AMD EPYC).", "Our DFT code, r²SCAN+U single point with band energies, 2 runs (20 atoms, 160 k-points, spin-polarised): 24 s (bands at 10 k-points) and 48 s (bands at 83 k-points) on 16 vCPUs (AMD EPYC).", "Together these used 1.8 vCPU-hours."]}}